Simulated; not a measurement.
{"property": "XPS core-level shifts at a defect", "host": "bulk hexagonal BN", "formula": "BN", "space_group": "P6_3/mmc", "defect": "Al on a site of B", "symbol": "Al_B(0)", "charge": 0, "series": ["Core-level shifts of the host's atoms around a guest on a site of B in bulk hexagonal BN"], "method": "Every value is calculated by DFT, and not measured, in the plane-wave PAW program VASP 6.6.1. The cell has 168 sites, on the measured lattice (Wyckoff, Crystal Structures, volume 1, 1963), with one mean-value k-point, a cutoff of 410 eV and the PAW files Al_GW, B_GW and N. The start is the lowest state of this charge in an earlier search of many sites, shapes and spins, in r²SCAN and HSE06. Its relaxation is in the meta-GGA r²SCAN, as a closed shell. That state's bonds, charges and core levels are used to choose at most three atoms, within 5.5 Å of the defect. On that structure, r²SCAN, the screened hybrid HSE06 and the GGA PBEsol give each one's binding energy as the difference of two total energies (ΔSCF), without and with a whole core hole. Its electron leaves the cell, the valence electrons relax, and the atoms and the other core electrons are held. The hole has no spin, and there is no spin–orbit coupling. Such an energy holds a constant of the PAW file, so only its shift is given, from a reference in the same supercell. Our own code aligns each cell with the perfect one by its far atoms' core levels, and takes out the potential of a charged defect's images, as Kumagai and Oba's point charges (Phys. Rev. B 89, 195205) in the crystal's calculated static permittivity. Bader charges are from critic2, with the smooth valence density summed in the whole density's basins, so they can differ from all-electron ones. The warm-ups start from neutral atoms' density, which in a charged cell draws a harmless warning from VASP's mixer (BRMIX).", "definitions": "A positive shift is to a higher binding energy. It's that between two peaks of one sample, with one Fermi level, in the limit of few defects. A defect that moves the Fermi level also moves all the peaks together, which isn't counted. A charged defect's own potential is counted, with no screening by free carriers or by a nearby defect of the other sign. The initial-state part is from the Kohn–Sham core level in the ground state, and the screening part is the rest, which is negative where the electrons screen the hole better than at the reference. The final state is the one that an SCF with a closed shell reached, and there are no satellites, widths or intensities. Few atoms lie beside a dilute defect, so a shift doesn't show that its peak could be seen. A small v is a vacancy.", "lab_check": "This method missed its lab check, whose mark was a mean miss of 25%. On 36 shifts of a host's atom with one or two known bonds changed, r²SCAN's mean miss was 0.63 eV, or 56% of the measured shifts' mean size (59% in HSE06 and 52% in PBEsol). Of the 34 that were measured at 0.3 eV or more, it gave 33 the right sign and 1 almost no shift, but it gave the smaller shift of Si–H in silicon the wrong sign. All are lines of O, C, Si, Ge or As, so no metal's line was checked, and none was measured at a lone defect in a bulk crystal. They are of the same bond at a surface, at an interface or in a film, where its strain, screening and charge differ. Our shift was too large in 13 of the 14 where our defect was charged (mostly O–H), and too small in 15 of the 22 where it was neutral. On 6 shifts between two forms of a guest, mostly in heavily doped or implanted samples, r²SCAN's mean miss was 2.55 eV (89%), with every sign right. Most of that miss is from two shifts in SiO₂ between forms of opposite charge, which it made about 2.5 times too large.", "known_error": "In our tests in r²SCAN, a cell about twice as large moved 35 shifts at 16 charged defects by a mean 0.02 eV (1.5% of their mean size) and at most 0.08, and 12 shifts at 6 neutral ones by a mean 0.04 eV (6%) and at most 0.15, at a deep defect in silicon. A cutoff of 600 eV with harder PAW files for the light elements moved 20 shifts by a mean 0.01 eV (0.7%). Like atoms' core levels in the perfect cells differ by up to 0.04 eV, and mostly by under 0.01, so a shift of under 0.1 eV means little. Searching 61 defects again, with three times the random moves, found a lower state at 7 of their 183 stable charges (4%).", "notes": ["Al's own line isn't given, as this defect is the reference for Al's other forms in this crystal.", "In our test on one pair of gas molecules, the frozen core of this PAW file for B made the B 1s shift 7% larger than all-electron ΔSCF's in PySCF."], "lines": [{"line": "N 1s", "atom": "N3", "which": "the N whose bonds the defect changes most, or one of several such, which is on or near a site of its own, 1.7 Å from the nearest part of the defect", "neighbours_in_r²SCAN": "2 B at 1.41 Å and 1 Al at 1.75 Å", "Bader_charge_in_r²SCAN_e": -2.25, "against": "the line of N in the perfect crystal", "shift_eV": {"r²SCAN": -1.28, "HSE06": -1.3, "PBEsol": -1.23}, "agreement_between_methods": "The three methods agree on the sign. They span 0.07 eV, or 6% of their mean size.", "parts_in_r²SCAN_eV": {"initial_state": -1.27, "screening": -0.01}, "alignment_and_images_included_in_r²SCAN_eV": 0.08, "reference_sites_in_r²SCAN": [{"neighbours": "3 B at 1.45 Å", "Bader_charge_e": -2.22}]}, {"line": "N 1s", "atom": "N5", "which": "of the N at and around the defect, the one with the largest initial-state shift, which is on or near a site of its own, 2.1 Å from the nearest part of the defect", "neighbours_in_r²SCAN": "3 B at 1.50 Å and 1 Al at 2.09 Å", "Bader_charge_in_r²SCAN_e": -2.3, "against": "the line of N in the perfect crystal", "shift_eV": {"r²SCAN": 1.31, "HSE06": 1.36, "PBEsol": 1.25}, "agreement_between_methods": "The three methods agree on the sign. They span 0.11 eV, or 8% of their mean size.", "parts_in_r²SCAN_eV": {"initial_state": 1.43, "screening": -0.12}, "alignment_and_images_included_in_r²SCAN_eV": 0.08, "reference_sites_in_r²SCAN": [{"neighbours": "3 B at 1.45 Å", "Bader_charge_e": -2.22}]}, {"line": "B 1s", "atom": "B12", "which": "of the B at and around the defect, the one with the largest initial-state shift, which is on or near a site of its own, 2.7 Å from the nearest part of the defect", "neighbours_in_r²SCAN": "3 N at 1.43 to 1.50 Å", "Bader_charge_in_r²SCAN_e": 2.21, "against": "the line of B in the perfect crystal", "shift_eV": {"r²SCAN": 0.74, "HSE06": 0.77, "PBEsol": 0.7}, "agreement_between_methods": "The three methods agree on the sign. They span 0.07 eV, or 10% of their mean size.", "parts_in_r²SCAN_eV": {"initial_state": 0.81, "screening": -0.07}, "alignment_and_images_included_in_r²SCAN_eV": 0.08, "reference_sites_in_r²SCAN": [{"neighbours": "3 N at 1.45 Å", "Bader_charge_e": 2.22}]}], "structure_in_r²SCAN": {"shape": "One Al lies 0.96 Å from a 3-fold site of B, with 4 N at 1.75 to 2.09 Å.", "largest_force_eV_per_Å": 0.02, "triplet_above_the_closed_shell_at_this_structure_and_k_point_eV": 4.94, "nearest_and_most_shifted_atoms": {"columns": "atom, x, y and z (Å from the defect's middle), Bader charge (e), and initial-state shift (eV; B 1s and N 1s) from its own site in the perfect crystal, or for one of the defect's own atoms from its reference", "rows": ["Al1 0.000 0.000 0.000 +2.40 –", "N2 1.416 -0.813 0.621 -2.25 -1.27", "N3 -1.415 -0.813 0.623 -2.25 -1.27", "N4 0.000 1.635 0.614 -2.25 -1.27", "N5 -0.001 -0.014 -2.092 -2.30 +1.43", "B6 1.303 -2.201 0.841 +2.22 -0.33", "B7 -1.301 -2.202 0.842 +2.22 -0.33", "B8 1.261 2.230 0.836 +2.22 -0.34", "B9 -1.260 2.231 0.837 +2.22 -0.34", "B10 -2.562 -0.022 0.837 +2.22 -0.34", "B11 2.563 -0.021 0.836 +2.22 -0.34", "B12 -0.002 1.464 -2.320 +2.21 +0.81", "B13 1.280 -0.754 -2.319 +2.21 +0.80", "B14 -1.282 -0.754 -2.318 +2.21 +0.80", "N15 0.001 -2.891 0.856 -2.22 -0.11", "N16 -2.510 1.450 0.850 -2.22 -0.11", "N17 -1.254 2.155 -2.391 -2.22 +0.38"]}, "primitive_cell_Å": ["2.5040 0.0000 0.0000", "-1.2520 2.1685 0.0000", "0.0000 0.0000 6.6610"], "supercell_matrix": [[-2, 3, -1], [-2, 3, 1], [5, 3, -1]], "nearest_image_Å": 12.8}, "run_times": ["r²SCAN relaxation in VASP, with core levels and a triplet's single point (168 atoms): 542 s on 16 vCPUs (Intel Xeon).", "r²SCAN relaxation of the perfect cell in VASP, with core levels (168 atoms): 107 s on 16 vCPUs (AMD EPYC).", "r²SCAN single point in VASP, and its Bader charges in critic2, 2 runs (168 atoms): 171 to 213 s each on 16 vCPUs (AMD EPYC, Intel Xeon).", "r²SCAN single points without a core hole and with each, in VASP, from a semilocal warm-up, 3 runs (168 atoms): 460 to 547 s each on 16 vCPUs (AMD EPYC, Intel Xeon).", "HSE06 single point without a core hole, in VASP, from a semilocal warm-up, 2 runs (168 atoms): 518 to 569 s each on 16 vCPUs (Intel Xeon).", "HSE06 single point with a core hole, in VASP, from a semilocal warm-up, 5 runs (168 atoms): 361 to 596 s each on 16 vCPUs (AMD EPYC, Intel Xeon).", "PBEsol single points without a core hole and with each, in VASP, from a semilocal warm-up, 3 runs (168 atoms): 134 to 450 s each on 16 vCPUs (AMD EPYC).", "PBEsol single point without a core hole, in VASP, from a semilocal warm-up (168 atoms): 57 s on 16 vCPUs (AMD EPYC)."]}